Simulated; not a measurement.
{"formula": "Hg3PF6", "space_group": "P-31m", "property": "Bader charges", "method": {"name": "r²SCAN, with Bader's analysis of the density", "program": "our DFT code", "known_error": "In our tests on over 100 crystals, our DFT code's and VASP's mean charges of an element differed by 0.01 e in the median, and by about 0.3 e at most, in perchlorates, where our DFT code's match a calculation with all the electrons."}, "notes": ["Sites are numbered by element in the order of the structure's list, and are given only where an element's atoms differ by 0.05 e or more.", "A Bader charge is not an oxidation state: in a salt it's usually smaller, and in an alloy it also counts how the atoms share the space.", "Our own script averages the atoms' charges, and gives any maximum of the density on a bond between two like atoms of a non-metal or metalloid to those atoms.", "Electrons between the atoms, as in an electride, count as an atom's unless the density has a maximum there.", "The values leave out spin–orbit coupling."], "values": {"mean_charges_e": {"Hg": 0.31, "P": 3.99, "F": -0.82}, "charges_of_unlike_sites_e": {"Hg1": 0.35, "Hg2": 0.3}, "mean_basin_volumes_Å3": {"Hg": 24.2, "P": 2.2, "F": 14.4}}, "structure": {"cell": {"a": 5.101, "c": 7.163}, "sites": [["Hg", "1a", 0, 0, 0], ["Hg", "2c", "1/3", "2/3", 0], ["P", "1b", 0, 0, 0.5], ["F", "6k", 0.2589, 0, 0.3691]], "relaxed_in": "r²SCAN", "starting_structure": "a calculated one, made by putting other elements into a structure from the Materials Project or the Crystallography Open Database and relaxing it with the learned potential PET-OMat"}, "ground_state": {"method": "r²SCAN", "program": "our DFT code", "energy_above_hull_meV_per_atom": 15, "magnetic_order": "none"}, "run_times": {"this_property": ["Our DFT code, r²SCAN single point with Bader charges (10 atoms, 700 k-points): 27 s on 4 vCPUs (Intel Xeon)."]}}